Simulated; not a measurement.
{"formula": "Ge3As2Se6", "space_group": "R-3m", "property": "one free layer's structure and bands, and the energy to peel it off the crystal", "method": {"name": "r²SCAN+rVV10, with HSE06 for the gap that is marked so", "program": "dft", "known_error": "In our tests its exfoliation energies lay within the wide scatter of measurements for three crystals and 35% under the one measurement for a fourth, the gaps of 11 monolayers were on average a fifth narrower than tunnelling spectra give on a substrate (which itself narrows them), and the ionisation energies of three dichalcogenides were within 0.15 eV of the usual values on a substrate, so that with the narrow gaps their affinities came out 0.4 to 0.6 eV too large, while wide-gap BN's ionisation energy was 1.5 eV too small. Those tests were all without HSE06."}, "notes": ["Here k is in the reciprocal vectors of the layer's cell.", "The layer's values leave out spin–orbit coupling.", "The shortest contact between the crystal's layers is Se–Se.", "The layer was relaxed with about 14 Å of vacuum between its images, keeping its symmetry, and wasn't tested for distortions or unstable vibrations. Its cell is converged to about 0.3% by its stress, with any steps made between relaxations in fixed cells.", "The space group and the ground state are the bulk crystal's, as are the sizes of the errors in the later notes, though their warnings about the method hold for the layer too."], "caution": "Some of these results are doubtful; see the notes after them.", "structure": {"free_layer": {"layer_group_in_its_standard_setting": "p-3m1", "cell": {"a": 3.862, "b": 3.862, "gamma": 120.0}, "columns": ["element", "x", "y", "height_Å"], "atoms": [["Ge", 0.3333, 0.6667, -3.328], ["Ge", 0.0, 0.0, 0.0], ["Ge", 0.6667, 0.3333, 3.328], ["As", 0.6667, 0.3333, -6.698], ["As", 0.3333, 0.6667, 6.698], ["Se", 0.3333, 0.6667, -8.079], ["Se", 0.0, 0.0, -4.926], ["Se", 0.6667, 0.3333, -1.642], ["Se", 0.3333, 0.6667, 1.642], ["Se", 0.0, 0.0, 4.926], ["Se", 0.6667, 0.3333, 8.079]], "relaxed_in": "r²SCAN+rVV10"}, "bulk_crystal": {"cell": {"a": 3.868, "c": 57.085}, "sites": [["Ge", "3a", 0, 0, 0], ["Ge", "6c", 0, 0, 0.2751], ["As", "6c", 0, 0, 0.4504], ["Se", "6c", 0, 0, 0.0863], ["Se", "6c", 0, 0, 0.1919], ["Se", "6c", 0, 0, 0.3621]], "relaxed_in": "r²SCAN+rVV10", "starting_structure": "a calculated one from the Alexandria database"}}, "values": {"exfoliation_energy_meV_per_Å2": 20.2, "exfoliation_energy_meV_per_atom": 24, "layer_band_gap_eV": 0.44, "layer_gap_is_direct": null, "layer_least_direct_gap_eV": 0.48, "layer_least_direct_gap_at": "a point near k = (0.05, 0.01)", "layer_band_gap_hse06_eV": 0.61, "layer_ionisation_energy_eV": 4.92, "layer_electron_affinity_eV": 4.48, "layer_magnetic_order": "none", "layer_thickness_between_outermost_nuclei_Å": 16.16, "layer_strain_when_freed_percent": -0.2, "layer_spacing_in_the_crystal_Å": 19.03, "shortest_contact_between_layers_Å": 3.65}, "ground_state": {"method": "r²SCAN+rVV10", "program": "dft", "energy_above_hull_meV_per_atom": 112, "magnetic_order": "none"}, "notes_on_the_results": {"notes": ["The layer's gap comes out indirect, with its valence top at a point 0.1 of the way from Γ to K and its conduction bottom at a point 0.1 of the way from Γ to K, but by under 0.1 eV, too little for the method to settle.", "In HSE06, by the DFT code, at the same positions and without spin–orbit coupling, the layer's gap is 0.61 eV, direct or nearly so. The crystal's gap in HSE06 is 0.57 eV.", "The remaining notes are on the crystal's structure and ground state.", "In r²SCAN+rVV10, a gap as narrow as this crystal's is often half the real one, or less."]}, "run_times": {"this_property": ["r²SCAN+rVV10 single point, 6 runs (11 atoms): from 8 s to 17 s (both of those: 128 k-points) on 4 vCPUs (AMD EPYC), summing to 69 s.", "r²SCAN+rVV10 single point (11 atoms, 128 k-points): 21 s on 16 vCPUs (Intel Xeon).", "r²SCAN+rVV10 relaxation in a fixed cell, 3 runs (11 atoms, 64 k-points, cell with vacuum): from 6 s (4 steps) to 10 s (5 steps) on 16 vCPUs, summing to 23 s.", "r²SCAN+rVV10 single point with band energies, 3 runs (11 atoms, 64 k-points, cell with vacuum): from 6 s (bands at 52 k-points) to 12 s (bands at 77 k-points) on 16 vCPUs (AMD EPYC), summing to 27 s.", "r²SCAN+rVV10 single point with band energies (11 atoms, 64 k-points, bands at 24 k-points, cell with vacuum): 28 s on 4 vCPUs (AMD EPYC).", "HSE06 single point with band energies, 2 runs (11 atoms): 40 s (64 k-points, bands at 6 k-points) and 48 s (49 k-points, bands at 7 k-points, cell with vacuum) on 16 vCPUs.", "Together these used 49 vCPU-minutes."]}}